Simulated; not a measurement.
{"formula": "La2SiAs", "space_group": "Cmcm", "property": "relaxed structure and formation energy", "method": {"name": "r²SCAN+rVV10", "program": "dft"}, "notes": ["A learned potential took the relaxation's first steps, and DFT finished it. No distortion of lower symmetry was looked for, except any that an order of spins or orbitals brings, so the crystal may be unstable against one.", "The hull is built from a list of measured and predicted phases of these elements, in the same method. Most of those were relaxed by a learned potential and then loosely by DFT, which in a few left the potential's cell as it was.", "The states at the Fermi level are averaged over about 0.1 eV.", "A label such as La1 counts that element's sites, in the structure's order.", "Our list of phases has no other structure of this formula, so none was compared."], "structure": {"cell": {"a": 4.48, "b": 24.24, "c": 4.138}, "sites": [["La", "4c", 0, 0.0656, 0.25], ["La", "4c", 0, 0.3125, 0.25], ["Si", "4c", 0, 0.4684, 0.25], ["As", "4c", 0, 0.1877, 0.25]], "relaxed_in": "r²SCAN+rVV10", "before_relaxation": {"source": "a calculated one from the Alexandria database", "space_group": "Cmcm", "cell": {"a": 4.471, "b": 24.326, "c": 4.157}, "sites": [["La", "4c", 0, 0.0654, 0.25], ["La", "4c", 0, 0.3124, 0.25], ["Si", "4c", 0, 0.4688, 0.25], ["As", "4c", 0, 0.1877, 0.25]]}}, "values": {"formation_energy_eV_per_atom": -1.292, "energy_above_hull_meV_per_atom": 37, "cohesive_energy_eV_per_atom": 5.38, "band_gap_eV": 0.0, "states_at_fermi_level_per_eV_per_atom": 0.45, "unenhanced_sommerfeld_coefficient_mJ_per_K2_per_mol_of_atoms": 1.07, "density_g_per_cm3": 5.63, "volume_Å3_per_atom": 28.08, "magnetic_order": "none", "dimensions_of_bonding": 3, "is_polar": false, "nearest_neighbours_Å": {"Si–Si": 2.58, "La–As": 2.96}, "neighbours": {"La1": "1 As at 2.96 Å, 6 Si (4 at 3.16 and 2 at 3.25 Å) and 2 La at 3.79 Å", "La2": "5 As (1 at 3.02 and 4 at 3.05 Å) and 1 Si at 3.78 Å [LaAs₅ square pyramid]", "Si": "2 Si at 2.58 Å (107° apart) and 7 La (4 at 3.16, 2 at 3.25 and 1 at 3.78 Å)", "As": "6 La (1 at 2.96, 1 at 3.02 and 4 at 3.05 Å) [AsLa₆ octahedron, angles 85 to 95°]"}, "lowest_mixture_of_other_formulas": [{"formula": "LaAs", "space_group": "Fm-3m", "share_of_atoms": 0.5, "formation_energy_eV_per_atom": -1.834, "structure_is_from": "the Materials Project"}, {"formula": "LaSi", "space_group": "Cmcm", "share_of_atoms": 0.5, "formation_energy_eV_per_atom": -0.824, "structure_is_from": "the Materials Project"}], "energy_above_that_mixture_meV_per_atom": 37}, "notes_on_the_results": {"notes": ["Through its 1 As, La1 shares corners with 5 La (La–As–La 90 to 180°). Through its 5 As, La2 shares edges with 8 La, and corners with 9 La (La–As–La 90 to 180°). That count leaves out Si.", "The formation energy is relative to double hcp La, diamond Si and grey As.", "The relaxed crystal is itself among the listed phases, one from Alexandria.", "No lower state came from starting with parallel or opposed spins."], "on_the_method": {"known_error": "On compounds with a large volume per atom in our tests, it missed measured formation enthalpies by 0.06 eV per atom and volumes by 1.7% on average. Its competing phases and elements may have used any of our builds. Put on one zero, their energies agreed within 0.13 meV per atom in nine of ten, but about one magnetic run in fifty ended in another state."}}, "run_times": {"relaxation_and_ground_state": ["The learned potential PET-MAD, first guess at the structure, which DFT may not use (8 atoms): 9 s on 4 vCPUs (AMD EPYC).", "r²SCAN+rVV10 single point, 12 runs: from 6 s (8 atoms, 144 k-points, light settings) to 56 s (8 atoms, 40 k-points, spin-polarised) on 4 vCPUs, summing to 4.8 min.", "r²SCAN+rVV10 relaxation (8 atoms, 243 k-points, 5 steps): 50 s on 4 vCPUs (Intel Xeon Platinum 8124M).", "r²SCAN+rVV10 single point with band energies (8 atoms, 200 k-points, bands at 198 k-points): 23 s on 4 vCPUs (Intel Xeon 6975P-C).", "Together these used 25 vCPU-minutes."]}}